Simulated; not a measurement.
{"property": "XPS core-level shifts at a defect", "host": "wurtzite ZnO", "formula": "ZnO", "space_group": "P6_3mc", "defect": "Sn on a site of Zn next to Sn on a site of Zn", "symbol": "Sn_Zn–Sn_Zn(+2)", "charge": 2, "series": ["Core-level shifts of Sn in wurtzite ZnO", "Core-level shifts of the host's atoms around a guest on a site of Zn next to Sn on a site of Zn in wurtzite ZnO"], "method": "Every value is calculated by DFT, and not measured, in the plane-wave PAW program VASP 6.6.1. The cell has 140 sites, on a lattice from r²SCAN in our DFT code, with one mean-value k-point, a cutoff of 410 eV, a finer grid for the density than usual and the PAW files O, Sn_d and Zn. The start is the lowest state of this charge in an earlier search of many sites, shapes and spins, in r²SCAN and HSE06. Its relaxation is in the meta-GGA r²SCAN, as a closed shell. That state's bonds, charges and core levels are used to choose at most three atoms, within 5.5 Å of the defect. On that structure, r²SCAN, the screened hybrid HSE06 and the GGA PBEsol give each one's binding energy as the difference of two total energies (ΔSCF), without and with a whole core hole. Its electron leaves the cell, the valence electrons relax, and the atoms and the other core electrons are held. The hole has no spin, and there is no spin–orbit coupling. Such an energy holds a constant of the PAW file, so only its shift is given, from a reference in the same supercell. Our own code aligns each cell with the perfect one by its far atoms' core levels, and takes out the potential of a charged defect's images, as Kumagai and Oba's point charges (Phys. Rev. B 89, 195205) in the crystal's calculated static permittivity. Bader charges are from critic2, with the smooth valence density summed in the whole density's basins, so they can differ from all-electron ones. The warm-ups start from neutral atoms' density, which in a charged cell draws a harmless warning from VASP's mixer (BRMIX).", "definitions": "A positive shift is to a higher binding energy. It's that between two peaks of one sample, with one Fermi level, in the limit of few defects. A defect that moves the Fermi level also moves all the peaks together, which isn't counted. A charged defect's own potential is counted, with no screening by free carriers or by a nearby defect of the other sign. The initial-state part is from the Kohn–Sham core level in the ground state, and the screening part is the rest, which is negative where the electrons screen the hole better than at the reference. The final state is the one that an SCF with a closed shell reached, and there are no satellites, widths or intensities. Few atoms lie beside a dilute defect, so a shift doesn't show that its peak could be seen. A small v is a vacancy.", "lab_check": "This method missed its lab check, whose mark was a mean miss of 25%. On 36 shifts of a host's atom with one or two known bonds changed, r²SCAN's mean miss was 0.63 eV, or 56% of the measured shifts' mean size (59% in HSE06 and 52% in PBEsol). Of the 34 that were measured at 0.3 eV or more, it gave 33 the right sign and 1 almost no shift, but it gave the smaller shift of Si–H in silicon the wrong sign. All are lines of O, C, Si, Ge or As, so no metal's line was checked, and none was measured at a lone defect in a bulk crystal. They are of the same bond at a surface, at an interface or in a film, where its strain, screening and charge differ. Our shift was too large in 13 of the 14 where our defect was charged (mostly O–H), and too small in 15 of the 22 where it was neutral. On 6 shifts between two forms of a guest, mostly in heavily doped or implanted samples, r²SCAN's mean miss was 2.55 eV (89%), with every sign right. Most of that miss is from two shifts in SiO₂ between forms of opposite charge, which it made about 2.5 times too large.", "known_error": "In our tests in r²SCAN, a cell about twice as large moved 35 shifts at 16 charged defects by a mean 0.02 eV (1.5% of their mean size) and at most 0.08, and 12 shifts at 6 neutral ones by a mean 0.04 eV (6%) and at most 0.15, at a deep defect in silicon. A cutoff of 600 eV with harder PAW files for the light elements moved 20 shifts by a mean 0.01 eV (0.7%). Like atoms' core levels in the perfect cells differ by up to 0.04 eV, and mostly by under 0.01, so a shift of under 0.1 eV means little. Searching 61 defects again, with three times the random moves, found a lower state at 7 of their 183 stable charges (4%).", "lines": [{"line": "Sn 3d", "atom": "Sn1", "which": "the defect's own Sn", "neighbours_in_r²SCAN": "4 O at 2.02 to 2.15 Å", "Bader_charge_in_r²SCAN_e": 1.9, "against": "the line of Sn_Zn(+2) in the same crystal", "note": "With the hole the far atoms feel only part of the charge that they do of a hole in the perfect crystal (70% in r²SCAN and 63% in PBEsol). So some charge may have fallen towards that hole, or another final state may lie close by, and this shift is less sure.", "shift_eV": {"r²SCAN": -0.93, "HSE06": -1.13, "PBEsol": -0.74}, "agreement_between_methods": "The three methods agree on the sign. They span 0.39 eV, or 42% of their mean size.", "parts_in_r²SCAN_eV": {"initial_state": -0.45, "screening": -0.48}, "alignment_and_images_included_in_r²SCAN_eV": 0.14, "reference_sites_in_r²SCAN": [{"neighbours": "4 O at 1.97 to 1.99 Å", "Bader_charge_e": 2.32}]}, {"line": "O 1s", "atom": "O9", "which": "the O whose bonds the defect changes most, or one of several such, which is on or near a site of its own, 2.1 Å from the nearest part of the defect", "neighbours_in_r²SCAN": "2 Zn at 1.99 to 2.01 Å and 2 Sn at 2.15 Å", "Bader_charge_in_r²SCAN_e": -1.26, "against": "the line of O in the perfect crystal", "shift_eV": {"r²SCAN": 0.8, "HSE06": 0.81, "PBEsol": 0.83}, "agreement_between_methods": "The three methods agree on the sign. They span 0.03 eV, or 4% of their mean size.", "parts_in_r²SCAN_eV": {"initial_state": 1.33, "screening": -0.53}, "alignment_and_images_included_in_r²SCAN_eV": 1.0, "reference_sites_in_r²SCAN": [{"neighbours": "4 Zn at 1.97 to 1.98 Å", "Bader_charge_e": -1.27}]}, {"line": "O 1s", "atom": "O4", "which": "of the O at and around the defect, the one with the largest initial-state shift, which is on or near a site of its own, 2.0 Å from the nearest part of the defect", "neighbours_in_r²SCAN": "1 Sn at 2.02 Å and 3 Zn at 2.06 to 2.07 Å", "Bader_charge_in_r²SCAN_e": -1.27, "against": "the line of O in the perfect crystal", "shift_eV": {"r²SCAN": 1.39, "HSE06": 1.45, "PBEsol": 1.3}, "agreement_between_methods": "The three methods agree on the sign. They span 0.15 eV, or 11% of their mean size.", "parts_in_r²SCAN_eV": {"initial_state": 1.58, "screening": -0.19}, "alignment_and_images_included_in_r²SCAN_eV": 0.97, "reference_sites_in_r²SCAN": [{"neighbours": "4 Zn at 1.97 to 1.98 Å", "Bader_charge_e": -1.27}]}], "structure_in_r²SCAN": {"shape": "One Sn lies on a 4-fold site of Zn, with 4 O at 2.02 to 2.15 Å. One Sn lies on a 4-fold site of Zn, with 4 O at 2.02 to 2.15 Å. Those two atoms are 2.86 Å apart.", "largest_force_eV_per_Å": 0.03, "triplet_above_the_closed_shell_at_this_structure_and_k_point_eV": 1.28, "nearest_and_most_shifted_atoms": {"columns": "atom, x, y and z (Å from the defect's middle), Bader charge (e), and initial-state shift (eV; O 1s, Sn 3d and Zn 2p) from its own site in the perfect crystal, or for one of the defect's own atoms from its reference", "rows": ["Sn1 -1.430 -0.001 0.000 +1.90 -0.45", "Sn2 1.431 0.001 0.000 +1.90 -0.45", "O3 -3.126 -0.923 -0.588 -1.27 +1.58", "O4 3.125 -0.922 -0.589 -1.27 +1.58", "O5 -1.680 1.913 -0.684 -1.27 +1.38", "O6 1.681 1.914 -0.686 -1.27 +1.40", "O7 -1.663 -0.054 2.042 -1.27 +1.46", "O8 1.662 -0.053 2.043 -1.27 +1.43", "O9 -0.002 -1.336 -0.884 -1.26 +1.33", "Zn10 0.002 2.842 -0.009 +1.26 +1.21", "Zn11 -0.002 -1.026 2.693 +1.26 +1.26", "O12 1.616 -0.028 -3.228 -1.28 +0.85", "O13 -1.616 -0.028 -3.228 -1.28 +0.83", "Zn14 1.627 1.889 2.663 +1.27 +0.93", "Zn15 -1.626 1.890 2.664 +1.27 +0.94", "Zn16 1.630 1.873 -2.717 +1.28 +0.85"]}, "references": {"Sn_Zn(+2)": "One Sn lies on a 4-fold site of Zn, with 4 O at 1.97 to 1.99 Å."}, "primitive_cell_Å": ["3.2354 0.0000 0.0000", "-1.6177 2.8020 0.0000", "0.0000 0.0000 5.2115"], "supercell_matrix": [[2, 4, -1], [1, -3, -1], [-4, -3, -1]], "nearest_image_Å": 12.4}, "run_times": ["r²SCAN relaxation in VASP, with core levels and a triplet's single point, 2 runs (140 atoms): 879 to 1,095 s each on 16 vCPUs (AMD EPYC).", "r²SCAN relaxation of the perfect cell in VASP, with core levels (140 atoms): 606 s on 16 vCPUs (AMD EPYC).", "r²SCAN single point in VASP, and its Bader charges in critic2, 3 runs (140 atoms): 429 to 525 s each on 16 vCPUs (AMD EPYC).", "r²SCAN single points without a core hole and with each, in VASP, from a semilocal warm-up, 3 runs (140 atoms): 648 to 1,448 s each on 16 vCPUs (AMD EPYC, Intel Xeon).", "HSE06 single point without a core hole, in VASP, from a semilocal warm-up, 3 runs (140 atoms): 999 to 1,741 s each on 16 vCPUs (AMD EPYC, Intel Xeon).", "HSE06 single point with a core hole, in VASP, from a semilocal warm-up, 5 runs (140 atoms): 1,205 to 2,360 s each on 16 vCPUs (AMD EPYC).", "PBEsol single points without a core hole and with each, in VASP, from a semilocal warm-up, 3 runs (140 atoms): 402 to 652 s each on 16 vCPUs (AMD EPYC).", "PBEsol single point without a core hole, in VASP, from a semilocal warm-up (140 atoms): 241 s on 16 vCPUs (AMD EPYC)."]}